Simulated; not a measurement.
{"formula": "Li3TaO4", "space_group": "C2/c", "property": "point defect", "of": {"defect": "Ta on Li's site", "site": ["Li", "8f", 0.0413, 0.1023, 0.1251]}, "method": {"name": "r²SCAN supercell at one k-point, searched from several starting structures in PBEsol, relaxed in VASP, given its energies by single points in our DFT code, corrected for its size, and set against HSE06's band edges", "program": "VASP 6.6.1 for the supercells' structures, with our DFT code for their energies, our DFT code for the band edges and the permittivity, and pydefect 0.10.1 for the correction", "known_error": "This sort of defect wasn't checked systematically, but donors' levels deeper than 0.1 eV were 0.4 eV from measured ones on average, and anion vacancies' 0.6 eV; formation energies were 0.5 eV off for Schottky and Frenkel pairs, nearly all in halides, and a like calculation of neutral oxygen vacancies was 0.8 eV off. All those tests but the oxygen vacancies' had VASP's energies for the supercells, and not our DFT code's. The cells weren't relaxed again in our DFT code, which would usually change the energies only slightly. A capture's relaxation and emission peak are more sensitive to that."}, "notes": ["Where Ta has a partly filled d or f shell, its levels are less sure, since r²SCAN misplaces such a shell.", "The remaining notes are on the crystal's structure and ground state.", "In a wide-gap oxide of Ti, V, Nb, Ta, Mo or W, the gap in r²SCAN is typically 0 to 15% below the measured edge of absorption, by our tests."], "values": {"host_band_gap_eV": 6.21, "stable_charges": [4, 2, 1, 0, -1, -2, -3, -4], "further_charges_may_be_stable": true, "transition_levels": [{"charges": "+4/+2", "above_valence_band_eV": 4.0, "below_conduction_band_eV": 2.22}, {"charges": "+2/+1", "above_valence_band_eV": 4.47, "below_conduction_band_eV": 1.75}, {"charges": "+1/0", "above_valence_band_eV": 4.66, "below_conduction_band_eV": 1.56}, {"charges": "0/-1", "above_valence_band_eV": 5.08, "below_conduction_band_eV": 1.13}, {"charges": "-1/-2", "above_valence_band_eV": 5.58, "below_conduction_band_eV": 0.63}, {"charges": "-2/-3", "above_valence_band_eV": 5.7, "below_conduction_band_eV": 0.51}, {"charges": "-3/-4", "above_valence_band_eV": 5.89, "below_conduction_band_eV": 0.32}], "formation_energy_with_fermi_level_at_valence_band_top_eV": {"+4": -14.38, "+3": -10.29, "+2": -6.39, "+1": -1.92, "0": 2.73, "-1": 7.82, "-2": 13.39, "-3": 19.09, "-4": null}, "formation_energy_with_fermi_level_in_mid_gap_eV": -1.96, "growth_for_these_energies": {"favours_the_defect": "most", "chemical_potentials_from_elements_at_0_K_eV": {"Ta": 0.0, "Li": -0.99}, "in_equilibrium_with": ["solid LiTaO₂ (structure by analogy)"]}, "opposite_growth": {"chemical_potentials_from_elements_at_0_K_eV": {"Ta": -9.42, "Li": -2.62}, "in_equilibrium_with": ["O₂ gas at 1000 K and 1 bar", "solid Li₈Ta₂O₉ (structure by analogy)"], "adds_to_formation_energy_eV": 7.8}, "unpaired_electrons": {"+4": 0, "+2": 0, "+1": 1, "0": 0, "-1": 1, "-2": 0, "-3": 1, "-4": 0}, "capture_of_a_carrier": {"charge_before": 2, "captures": "hole", "zero_phonon_line_eV": 3.9, "relaxation_energy_eV": null, "mean_phonon_energy_meV": null, "huang_rhys_factor": null, "classical_barrier_to_nonradiative_capture_eV": null, "emission_peak_if_radiative_eV": null, "emission_width_at_300_K_eV": null}}, "structure": {"cell": {"a": 8.478, "b": 8.494, "c": 9.28, "beta": 117.06}, "sites": [["Li", "8f", 0.0413, 0.1023, 0.1251], ["Li", "8f", 0.1809, 0.3767, 0.3637], ["Li", "8f", 0.1869, 0.1186, 0.8862], ["Ta", "8f", 0.0796, 0.3583, 0.6248], ["O", "8f", 0.0578, 0.3904, 0.1126], ["O", "8f", 0.0606, 0.1372, 0.6179], ["O", "8f", 0.1657, 0.3762, 0.8625], ["O", "8f", 0.1956, 0.1249, 0.3678]], "relaxed_in": "r²SCAN", "starting_structure": "a measured one from the Crystallography Open Database"}, "ground_state": {"method": "r²SCAN", "program": "our DFT code", "energy_above_hull_meV_per_atom": 0, "magnetic_order": "none"}, "notes_on_the_results": {"notes": ["Charges from +4 to −4 were calculated, in a supercell of 128 atoms whose images lie 9.3 Å apart. There, at one mean-value k-point, away from Γ, VASP relaxed 35 defect structures with PBEsol, and then, with r²SCAN, the best at each charge that the defect held. A relaxation stops, often at its first step in the second functional, once it is predicted to gain under 4 meV more in the first or 8 meV in the second, and that gain is counted. One that runs out of steps may have up to 50 meV left. The size correction (after Kumagai and Oba) uses a static permittivity of 14 to 21 by axis. Of three sites it is on the one that is lowest at a charge of +4, by 0.45 and 0.56 eV in PBEsol. Its other charges were started only there, and on another site its levels may differ.", "Aligned by the mean electrostatic potential, HSE06's valence-band top lies 0.76 eV below r²SCAN's, and its conduction-band bottom 0.32 eV above r²SCAN's, whose gap is 5.13 eV with the supercell's settings. These values leave out spin–orbit coupling, which narrows the ground state's gap by 0.05 eV. Unless it is said below, a deep level stays put while those edges move, so its depth changes by that edge's shift.", "The formation energies and levels are from single points in our DFT code with r²SCAN, at the same k-point, on the structures that VASP relaxed: the perfect cell's and the defect's at charges of +4, +3, +2, +1, 0, −1, −2, −3 and −4. The elements' energies are our DFT code's too, as the chemical potentials are. The structures, the spins, the orbitals that decide which states count and the relaxation that follows a capture are VASP's. So are r²SCAN's own gap and band edges above, and the energy by which the perfect crystal traps a carrier, which therefore compares only roughly with the energies here.", "The level (+4/+2) takes more than one electron at once, but there the charge +3 lies 0.10 eV higher, so near that a negative U isn't shown.", "At a charge of +4, it has 6 O at 1.96 to 2.08 Å, where Li had 6 O at 2.04 to 2.46 Å. At a charge of +2, it has 6 O at 1.99 to 2.16 Å, where Li had 6 O at 2.04 to 2.46 Å, and lies 0.3 Å off the site. At a charge of +1, with one unpaired electron and 62% of the atoms' spin on one Ta, it has 6 O at 2.02 to 2.22 Å, where Li had 6 O at 2.04 to 2.46 Å, and lies 0.3 Å off the site. At a charge of 0, it has 6 O at 2.09 to 2.18 Å, where Li had 6 O at 2.04 to 2.46 Å, and lies 0.4 Å off the site. At a charge of −1, with one unpaired electron and 57% of the atoms' spin on one Ta, it has 6 O at 2.14 to 2.19 Å, where Li had 6 O at 2.04 to 2.46 Å, and lies 0.4 Å off the site.", "At a charge of +2 the defect can capture a hole from the valence-band top, which frees 3.90 eV. The energy that the atoms then give to phonons is too sensitive to the small forces that were left on the initial structure, so it isn't given, and nor is what follows from it. Any error in HSE06's gap passes into these energies. This capture is at the level (+3/+2), 3.90 eV above the valence-band top and 2.31 eV below the conduction-band bottom. That isn't among the levels above, since the state at a charge of +3 misses being stable by 0.10 eV where it comes nearest. In that state, with one unpaired electron and 77% of the atoms' spin on two Ta, it has 6 O at 1.97 to 2.11 Å, where Li had 6 O at 2.04 to 2.46 Å. The hole is taken from its band's edge, though by this method it first traps itself in this crystal, by 0.82 eV, which would lower the zero-phonon line by as much.", "O₂ is taken as no richer than at 1000 K and 1 bar, and all else is at 0 K. With the Fermi level less than 3.60 eV above the valence-band top its energy is below zero, so it would form until it had pushed the Fermi level back.", "The size correction reaches 2.0 eV, so the energy at a charge of +4 is less sure. By this method, the last electron at a charge of −1, −2, −3 and −4 is bound hardly more deeply, if at all, than one that traps itself in the perfect crystal, which gains 1.01 eV with its self-interaction avoided. So it may belong or pass to the host, and those charges may not be stable. The charges +1, −2 and −3 are stable by 0.10 eV at most, which is within this method's error, so they may not all be stable. Its structure at a charge of −2, −3 and −4 isn't described here, and may differ by bonds that are broken or made. Only the nearest neighbours are listed, so longer bonds may be left out. In such a compound of Ta, HSE06's gap may be too wide as well as too narrow, and the levels' depths err with it. The edges' error also passes into the formation energies of charged states, and of those with a shallow or localised carrier.", "At one or more charges, the potentials at the distant atoms, on which the correction for the supercell's size is aligned, disagree among themselves. So that correction is unusually uncertain there, and the values that it's likeliest to spoil aren't given."]}, "run_times": {"this_property": ["Our DFT code, r²SCAN single point, 11 runs: from 11 s (32 atoms, 32 k-points) to 4.0 min (128 atoms, 1 k-point, spin-polarised, charged cell) on 4 vCPUs, summing to 21 min.", "Our DFT code, HSE06 single point with band energies (32 atoms, 18 k-points, bands at 3 k-points): 64 s on 16 vCPUs (AMD EPYC).", "Our DFT code, r²SCAN single point with band energies (32 atoms, 72 k-points, bands at 4 k-points): 7 s on 16 vCPUs (AMD EPYC).", "Our DFT code, r²SCAN DFPT Γ-point phonons, permittivity and Born charges with their ground state (32 atoms, 32 k-points, further k-points of its own for the field's response): 52 s on 16 vCPUs (AMD EPYC).", "pydefect, finite-size charge corrections, 39 runs: 2 to 6 s each on 4 vCPUs, summing to 2.0 min.", "Its runs, timed or not, include those on the perfect crystal, and any on an element, but not those behind its hull of competing phases."]}}